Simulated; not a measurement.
{"formula": "NaCo2(SO3)2(OH)·H2O", "space_group": "P-1", "property": "electric field gradients and quadrupole couplings", "method": {"name": "r²SCAN+U+rVV10 (U = 2.3 eV on Co)", "program": "dft", "known_error": "In our tests on 74 crystals, none a known magnet or with a U, 83 quadrupole couplings lay typically 10% from the measured ones, but small ones can be far off, and in four salts with nearly degenerate d orbitals Fe's Mössbauer splittings were mostly 1.6 to 3 times too large."}, "notes": ["The gradients are for atoms at rest. Vzz is the tensor's principal value of largest size. A coupling is the size of eQVzz/h, for the isotope's tabulated quadrupole moment Q (Stone, IAEA, INDC(NDS)-0833, 2021). A site's number counts its element's sites in the structure's order.", "The gradients are those of the magnetic state, whose order, uneven filling of the orbitals or slight distortion can give a site a gradient or an asymmetry that the structure's symmetry forbids. Where it makes a site's atoms differ, the largest is given. An NQR line leaves out the hyperfine field of that order, which would split it.", "Our tests had no ²H. Where water or a CH₃, NH₃ or NH₄ group turns, a measured coupling is an average, and can be far smaller.", "The remaining notes are on the crystal's structure and ground state.", "In our tests on oxides, the gap in r²SCAN with a U missed measured ones by 0.5 eV on average, and was about as often too wide as too narrow.", "r²SCAN+U+rVV10 can choose the wrong magnetic order, or give one to a crystal that really has none."], "caution": "Some of these results are doubtful; see the notes after them.", "structure": {"cell": {"a": 6.283, "b": 7.711, "c": 8.779, "alpha": 100.19, "beta": 109.44, "gamma": 112.18}, "sites": [["Na", "2i", 0.0752, 0.1807, 0.4131], ["Co", "1a", 0, 0, 0], ["Co", "1d", 0.5, 0, 0], ["Co", "2i", 0.3169, 0.8293, 0.3085], ["H", "2i", 0.0519, 0.5541, 0.771], ["H", "2i", 0.1147, 0.7116, -0.0029], ["H", "2i", 0.2002, 0.4495, 0.2258], ["S", "2i", 0.2527, 0.2573, 0.7993], ["S", "2i", 0.4352, 0.6938, 0.6531], ["O", "2i", 0.0172, 0.8359, 0.351], ["O", "2i", 0.09, 0.5135, 0.201], ["O", "2i", 0.2107, 0.8519, 0.0695], ["O", "2i", 0.2289, 0.0791, 0.8672], ["O", "2i", 0.2891, 0.2565, 0.2308], ["O", "2i", 0.3186, 0.741, 0.7727], ["O", "2i", 0.4121, 0.2592, 0.702], ["O", "2i", 0.4717, 0.8581, 0.5716]], "relaxed_in": "r²SCAN+U+rVV10 (U = 2.3 eV on Co)", "starting_structure": "a measured one from the Crystallography Open Database"}, "values": {"sites": {"Na": {"Vzz_1e21_V_per_m2": -1.25, "asymmetry": 0.29, "Vzz_axis": "at 15° to its shortest bond (to O)", "isotope": "23Na", "quadrupole_coupling_size_MHz": 3.15, "highest_NQR_line_MHz": 1.6}, "Co1": {"Vzz_1e21_V_per_m2": 10.4, "asymmetry": 0.36, "isotope": "59Co", "quadrupole_coupling_size_MHz": 105, "highest_NQR_line_MHz": 22.3}, "Co2": {"Vzz_1e21_V_per_m2": 10.0, "asymmetry": 0.58, "isotope": "59Co", "quadrupole_coupling_size_MHz": 102, "highest_NQR_line_MHz": 21.0}, "Co3": {"Vzz_1e21_V_per_m2": 9.23, "asymmetry": 0.82, "isotope": "59Co", "quadrupole_coupling_size_MHz": 93.8, "highest_NQR_line_MHz": 18.7}, "H1": {"Vzz_1e21_V_per_m2": 3.27, "asymmetry": 0.11, "isotope": "2H", "quadrupole_coupling_size_MHz": 0.226, "highest_NQR_line_MHz": 0.176}, "H2": {"Vzz_1e21_V_per_m2": 3.77, "asymmetry": 0.02, "isotope": "2H", "quadrupole_coupling_size_MHz": 0.261, "highest_NQR_line_MHz": 0.196}, "H3": {"Vzz_1e21_V_per_m2": 3.32, "asymmetry": 0.1, "isotope": "2H", "quadrupole_coupling_size_MHz": 0.229, "highest_NQR_line_MHz": 0.177}, "S1": {"Vzz_1e21_V_per_m2": -21.2, "asymmetry": 0.1, "isotope": "33S", "quadrupole_coupling_size_MHz": 35.6, "highest_NQR_line_MHz": 17.8}, "S2": {"Vzz_1e21_V_per_m2": -20.7, "asymmetry": 0.04, "isotope": "33S", "quadrupole_coupling_size_MHz": 34.7, "highest_NQR_line_MHz": 17.3}, "O1": {"Vzz_1e21_V_per_m2": 12.2, "asymmetry": 0.2, "isotope": "17O", "quadrupole_coupling_size_MHz": 7.54, "highest_NQR_line_MHz": 2.25}, "O2": {"Vzz_1e21_V_per_m2": -12.0, "asymmetry": 0.86, "isotope": "17O", "quadrupole_coupling_size_MHz": 7.45, "highest_NQR_line_MHz": 2.02}, "O3": {"Vzz_1e21_V_per_m2": 8.76, "asymmetry": 0.14, "isotope": "17O", "quadrupole_coupling_size_MHz": 5.42, "highest_NQR_line_MHz": 1.62}, "O4": {"Vzz_1e21_V_per_m2": 12.5, "asymmetry": 0.37, "isotope": "17O", "quadrupole_coupling_size_MHz": 7.72, "highest_NQR_line_MHz": 2.26}, "O5": {"Vzz_1e21_V_per_m2": 12.9, "asymmetry": 0.18, "isotope": "17O", "quadrupole_coupling_size_MHz": 8.01, "highest_NQR_line_MHz": 2.39}, "O6": {"Vzz_1e21_V_per_m2": 12.5, "asymmetry": 0.2, "isotope": "17O", "quadrupole_coupling_size_MHz": 7.75, "highest_NQR_line_MHz": 2.31}, "O7": {"Vzz_1e21_V_per_m2": 13.1, "asymmetry": 0.33, "isotope": "17O", "quadrupole_coupling_size_MHz": 8.08, "highest_NQR_line_MHz": 2.37}, "O8": {"Vzz_1e21_V_per_m2": 13.1, "asymmetry": 0.29, "isotope": "17O", "quadrupole_coupling_size_MHz": 8.11, "highest_NQR_line_MHz": 2.39}}}, "ground_state": {"method": "r²SCAN+U+rVV10", "program": "dft", "energy_above_hull_meV_per_atom": 78, "magnetic_order": "ferrimagnetic"}, "notes_on_the_results": {"notes": ["Where the asymmetry is near 1, Vzz's sign and axis say little.", "The remaining notes are on the crystal's structure and ground state.", "One compound that might be among its lowest competing phases, Co₉S₈ (structure by analogy, space group C222, with 34 atoms in its primitive cell), went uncalculated, so the energy above the hull may be too low.", "Its opposed Co moments are equal, as in an antiferromagnet, and it counts as ferrimagnetic only because no symmetry relates their sites.", "The electrons with a U may settle in several states, and this is the lowest that a search found in this cell."]}, "run_times": {"this_property": ["r²SCAN+U+rVV10 single point with electric field gradients (32 atoms, 144 k-points, spin-polarised): 1.8 min on 16 vCPUs (AMD EPYC)."]}}